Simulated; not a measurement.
{"formula": "TiGe2O6", "space_group": "C2/c", "property": "point defect", "of": {"defect": "interstitial H"}, "method": {"name": "r²SCAN supercell at one k-point, searched from several starting structures in PBEsol, corrected for its size, and set against HSE06's band edges", "program": "VASP 6.6.1, with our DFT code for the band edges and the permittivity, and pydefect 0.10.1 for the correction"}, "notes": ["Charges from +1 to −1 were calculated, in a supercell of 72 atoms whose images lie 10.0 Å apart. There, at one mean-value k-point, away from Γ, VASP relaxed eleven defect structures with PBEsol, and then, with r²SCAN, the best at each charge that the defect held. A relaxation stops, often at its first step in the second functional, once it is predicted to gain under 4 meV more in the first or 8 meV in the second, and that gain is counted. One that runs out of steps may have up to 50 meV left. The size correction (after Kumagai and Oba) uses a static permittivity of 9.3 to 13.0 by axis.", "Only its likeliest places were calculated, so a lower one may have been missed. Only the nearest neighbours are listed, so longer bonds may be left out.", "The remaining notes are on the crystal's structure and ground state.", "In a wide-gap oxide of Ti, V, Nb, Ta, Mo or W, the gap in r²SCAN is typically 0 to 15% below the measured edge of absorption, by our tests."], "caution": "Some of these results are doubtful; see the notes after them.", "values": {"stable_charges": null, "transition_levels": null, "formation_energy_with_fermi_level_at_valence_band_top_eV": null, "formation_energy_with_fermi_level_in_mid_gap_eV": null}, "structure": {"cell": {"a": 9.969, "b": 8.89, "c": 5.554, "beta": 109.84}, "sites": [["Ti", "4e", 0, 0.1019, 0.25], ["Ge", "8f", 0.2049, 0.4139, 0.2572], ["O", "8f", 0.1075, 0.0681, 0.6251], ["O", "8f", 0.1346, 0.5232, 0.4444], ["O", "8f", 0.1418, 0.23, 0.2448]], "relaxed_in": "r²SCAN", "starting_structure": "a calculated one from the Materials Project"}, "ground_state": {"method": "r²SCAN", "program": "our DFT code", "energy_above_hull_meV_per_atom": 51, "magnetic_order": "none"}, "notes_on_the_results": {"notes": ["The band edges are HSE06's, by our DFT code, 5.1 eV apart. Aligned by the mean electrostatic potential, HSE06's valence-band top lies 0.80 eV below r²SCAN's, and its conduction-band bottom 0.53 eV above r²SCAN's, whose gap is 3.80 eV with the supercell's settings. Unless it is said below, a deep level stays put while those edges move, so its depth changes by that edge's shift.", "The defect's levels aren't settled, since at a charge of −1 the whole cell rearranged. Started from the same rearrangement, the perfect supercell gains nothing that matters in PBEsol, so the rearrangement is the defect's own, and reaches too far for this cell.", "The study goes on without counting those runs of the defect, so none of the numbers below is settled. As the Fermi level rises through the gap, the defect's charge goes from +1 to 0. (+1/0) lies 3.86 eV above the valence-band top and 1.26 eV below the conduction-band bottom: its electron traps itself on a single Ti (one with 6 O neighbours). That comes from the closed shell's own orbital, counted from the band edge, which avoids the self-interaction that spreads such a carrier. This level moves with that edge, so HSE06's shift is no part of its depth. A missing state could only deepen the donor level.", "At a charge of +1, it has 1 O at 0.98 Å. At a charge of 0 the defect has the trapped electron. 88% of its orbital is on one Ti. The Ti's 6 bonds to O, of 1.80 to 2.08 Å, change by between −0.02 and +0.17 Å.", "Formation energy, not settled: −0.36 eV with the Fermi level in mid-gap (−2.92 eV at the valence-band top and 0.94 eV at the conduction-band bottom), under the conditions of growth that favour the defect most, with a chemical potential, counted from the element at 0 K, of −0.71 eV for H, in equilibrium with H₂ gas at 1000 K and 1 bar. Steam and other gaseous compounds are counted only as solids at 0 K, so in a crystal that hydrogen reduces easily the true energy is higher. Where the energy is below zero, the defect would form until it had moved the Fermi level. From H₂ gas at 1000 K and 1 bar, whatever else that would form, H⁺ costs −2.92 eV with the Fermi level at the valence-band top.", "At a charge of 0 the defect can capture a hole from the valence-band top, which frees 3.86 eV. Its luminescence isn't settled, since its levels aren't, so these numbers are only for information. The atoms then move, by 1.8 amu^½ Å in mass-weighted distance, and give 0.89 eV to phonons, so the emission peaks at 2.97 eV. Of that relaxation, 0.35 eV is the correction for the cell's size, mostly for the ions' polarisation beyond it. The motion and its forces are only those within the cell. By the forces that set off that motion, the phonons' mean energy is 80 meV, and so the Huang–Rhys factor is 11. That makes the band 0.63 eV wide at half its height in the cold, and 0.66 eV at 300 K. The two states' parabolas cross 2.5 eV up, which is the classical barrier to capture without light. Any error in HSE06's gap passes into these energies.", "At a charge of +1 and −1 at least one starting structure didn't settle, or rearranged the whole cell, and is left out.", "These further numbers aren't settled. Another state at a charge of −1 isn't counted, since the whole cell rearranged. If it is counted, then by r²SCAN's own states, at +1, 0 and −1, without the trapped one, (+1/−1) lies 0.78 eV below the conduction-band bottom.", "The remaining notes are on the crystal's structure and ground state.", "The crystal's relaxation moved far from the starting structure."], "on_the_method": {"known_error": "This sort of defect wasn't checked systematically, but donors' levels deeper than 0.1 eV were 0.4 eV from measured ones on average, and anion vacancies' 0.6 eV; formation energies were 0.5 eV off for Schottky and Frenkel pairs, nearly all in halides, and a like calculation of neutral oxygen vacancies was 0.8 eV off."}}, "run_times": {"this_property": ["Our DFT code, r²SCAN single point (18 atoms, 36 k-points): 6 s on 4 vCPUs (AMD EPYC).", "Our DFT code, HSE06 single point with band energies (18 atoms, 30 k-points, bands at 3 k-points): 42 s on 16 vCPUs (AMD EPYC).", "Our DFT code, r²SCAN single point with band energies (18 atoms, 90 k-points, bands at 4 k-points): 39 s on 4 vCPUs (AMD EPYC 7R43).", "Our DFT code, r²SCAN DFPT Γ-point phonons, permittivity and Born charges with their ground state (18 atoms, 36 k-points, further k-points of its own for the field's response): 60 s on 16 vCPUs (Intel Xeon).", "pydefect, finite-size charge corrections, 20 runs: 1 to 3 s each on 4 vCPUs, summing to 36 s.", "Its runs, timed or not, include those on the perfect crystal, and any on an element, but not those behind its hull of competing phases."]}}